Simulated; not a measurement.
{"formula": "Sr6As3P", "space_group": "P2_1/c", "property": "orbital make-up of the electronic states", "method": {"name": "r²SCAN+rVV10, with Löwdin's projections of the states", "program": "our DFT code", "known_error": "In our tests on 61 crystals, our DFT code and VASP agreed within 0.05 eV on a centre and 1 point on a share nine times in ten, but another choice of orbitals often changes a share by 10 to 60% of itself, and typically moves a centre by 0.1 eV, or by 0.3 for an early metal's d and 0.7 for a metal's p."}, "notes": ["Our DFT code projects the states on free atoms' orbitals, made orthogonal by Löwdin's method, and our own script averages over energy, so counts and shares are approximate.", "A shell's centre is the mean energy of the middle 80% of its filled states, over all its element's atoms, and its marks are the means around their 10% and 90% points. Its count includes its share of the bonds, so a formally empty shell has one too.", "Energies are from the valence-band top, and states are counted down to −17 eV. A shell may have gaps between its marks, so its centre is a mean and needn't be a level. Weight in a distant band can pull a mark far out, and the centre too.", "The shares of the highest filled and the lowest empty state are means over any states that are degenerate with them. Those within 0.3 eV can differ, since a flatter band nearby can outweigh that state.", "The empty d shell of Sr is projected on for the shares, and not for the counts.", "The d shell of Sr is wide enough to take in part of the neighbours' states, so its weight in the filled states can be too high.", "The remaining notes are on the crystal's structure and ground state.", "The gap in r²SCAN+rVV10 is typically 20 to 30% too narrow, by our tests."], "caution": "Some of these results are doubtful; see the notes after them.", "values": {"filled_shells": {"As 4s": {"electrons_per_atom": 1.8, "centre_eV": -8.85, "lower_mark_eV": -9.0, "upper_mark_eV": -8.7}, "As 4p": {"electrons_per_atom": 4.9, "centre_eV": -0.75, "lower_mark_eV": -1.7, "upper_mark_eV": -0.2}, "P 3p": {"electrons_per_atom": 5.0, "centre_eV": -0.9, "lower_mark_eV": -1.7, "upper_mark_eV": -0.2}}, "shares_within_0.3_eV_of_the_valence_band_top_percent": {"As 4p": 60, "Sr 4d": 22, "P 3p": 14, "the rest": 3}, "shares_within_0.3_eV_of_the_conduction_band_bottom_percent": {"Sr 4d": 28, "As 4s": 13, "As 4p": 9, "P 3p": 1, "the rest": 49}, "shares_of_the_highest_filled_state_percent": {"As 4p": 65, "Sr 4d": 24, "P 3p": 9, "the rest": 2}, "shares_of_the_lowest_empty_state_percent": {"Sr 4d": 22, "As 4s": 16, "As 4p": 4, "the rest": 58}}, "structure": {"cell": {"a": 7.658, "b": 8.133, "c": 13.399, "beta": 124.91}, "sites": [["Sr", "4e", 0.1152, 0.1858, 0.4267], ["Sr", "4e", 0.2419, 0.6904, 0.425], ["Sr", "4e", 0.4006, 0.0782, 0.2527], ["As", "2a", 0, 0, 0], ["As", "4e", 0.2246, 0.0746, 0.7497], ["P", "2d", 0.5, 0, 0.5]], "relaxed_in": "r²SCAN+rVV10", "starting_structure": "a calculated one from the Alexandria database"}, "ground_state": {"method": "r²SCAN+rVV10", "program": "our DFT code", "energy_above_hull_meV_per_atom": 50, "magnetic_order": "none"}, "notes_on_the_results": {"notes": ["The rest of the states lies in shells that aren't named, such as most elements' outer s, or in no orbital, as between the atoms. At the conduction-band bottom it is so large that the named shells are a poor description. Most metals' empty p shells aren't projected on, so their neighbours' counts and shares take in part of that weight."]}, "run_times": {"this_property": ["Our DFT code, r²SCAN+rVV10 single point with density of states, 2 runs (20 atoms, 36 k-points, 280-point k-mesh for the density of states): 77 to 85 s each on 16 vCPUs (AMD EPYC).", "Of these, the runs added for the analysis of the shells (methods run: r²SCAN+rVV10) used 21 vCPU-minutes.", "Of these, the runs added for the analysis of the band edges (methods run: r²SCAN+rVV10) used 23 vCPU-minutes.", "A calculation may also rest on runs that weren't added for it."]}}